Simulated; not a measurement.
{"formula": "MgIrCl6", "space_group": "C2", "property": "band gap", "method": {"name": "HSE06, without phonons or spin–orbit coupling", "program": "The DFT code (and the DFT code for the ground state's spin–orbit coupling)", "known_error": "In our one test on a magnet of a 4d or 5d metal HSE06's gap was about 2 eV wider than the measured one, and in 44 magnetic insulators of 3d metals it missed by 0.7 eV on average."}, "notes": ["The least direct gap is taken within one spin.", "HSE06 with spin–orbit coupling isn't set up here for magnets.", "Spin–orbit coupling, which is left out, may change this gap.", "An atomic sphere holds only a third to three quarters of a 4d or 5d ion's spin.", "Coordinates of k are in the reciprocal axes of the conventional cell.", "The remaining notes are on the crystal's structure and ground state.", "The ground state's two gaps alone don't show whether spin–orbit coupling has inverted the bands.", "Without a U, r²SCAN+rVV10 can turn an insulating oxide or halide with moments into a metal.", "The magnetic orders were compared without spin–orbit coupling, which is strong on Ir, and can change which is lowest.", "r²SCAN+rVV10 can give a metal moments that are too large, or that the real one lacks, and can choose the wrong order."], "caution": "The crystal's structure or ground state is in some doubt; see the notes after the results.", "structure": {"cell": {"a": 6.1, "b": 10.584, "c": 6.014, "beta": 109.66}, "sites": [["Mg", "2a", 0, 0, 0], ["Ir", "2a", 0, 0.3318, 0], ["Cl", "4c", 0.2288, 0.1751, 0.2405], ["Cl", "4c", 0.2341, 0.3345, 0.7653], ["Cl", "4c", 0.2383, 0.4862, 0.2385]], "relaxed_in": "r²SCAN+rVV10", "starting_structure": "a guess, made by putting other elements into another crystal's structure, and relaxing or resizing it with learned potentials"}, "values": {"band_gap_eV": 0.67, "gap_type": "indirect", "valence_top_at": "zone-boundary point k = (0, 1, 0)", "conduction_bottom_at": "Γ", "least_direct_gap_eV": 0.92, "least_direct_gap_at": "zone-boundary point k = (0, 1, 0)", "band_gap_with_spin_orbit_eV": null, "sizes_of_the_largest_moments_within_atomic_spheres_μB": {"Ir": 0.6}}, "ground_state": {"method": "r²SCAN+rVV10", "program": "The DFT code, and the DFT code for spin–orbit coupling, in r²SCAN's locally collinear form", "energy_above_hull_meV_per_atom": 0, "band_gap_eV": 0.0, "band_gap_with_spin_orbit_eV": 0.25, "magnetic_order": "ferromagnetic", "kind_of_order_is_decided_in_this_method": false}, "notes_on_the_results": {"notes": ["Both edges belong to the minority spin.", "The structure was relaxed as a metal's, since r²SCAN+rVV10 leaves it no gap.", "The remaining notes are on the crystal's structure and ground state.", "The magnetic order is undecided, since the lowest states are too close to rank with confidence.", "Spin–orbit coupling takes the ground state's largest spin moment from 0.48 to 0.11 μB.", "The run with the coupling has a gap of 0.25 eV, and the ground state has none without it, where one under 0.05 eV counts as none. The spins' common axis was held where it started, and another may be lower in energy.", "With spin–orbit coupling, Ir's spin density can point many ways within each atom, and r²SCAN has no unique form for that. The run with it takes the locally collinear form, which follows the spin's direction at each point. The gap and Ir's spin can depend strongly on that choice, and on the code. The projected form, which is the DFT code's default and takes only the spin along one axis, tends to give narrower gaps, and the multicollinear form wider ones. None is known to be the most accurate."]}, "run_times": {"this_property": ["HSE06 single point with band energies, 3 runs (8 atoms, 100 k-points, spin-polarised): from 78 s to 3.2 min (both of those: bands at 14 k-points) on 16 vCPUs, summing to 7.5 min.", "PBEsol+U single point, 6 runs (8 atoms, 20 k-points, spin-polarised): 7 to 15 s each on 4 vCPUs (Intel Xeon), summing to 72 s.", "PBEsol+U search for the lowest filling of the orbitals (8 atoms, 20 k-points, spin-polarised, light settings): 2.6 min on 4 vCPUs (Intel Xeon).", "Together these used 2.3 vCPU-hours."]}}